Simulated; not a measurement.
{"subject": "Diffusion of Zr in place of Ni, with one Ni vacancy, along the Σ5 (310)[001] symmetric tilt boundary of NiAl (CsCl type)", "series": ["Vacancies, alone or with a guest, diffusing along the Σ5 (310)[001] symmetric tilt boundary of NiAl (CsCl type), in which the moving element changes", "Diffusion of Zr in place of Ni, with one Ni vacancy, along grain boundaries of NiAl (CsCl type), in which the boundary changes"], "method": "Plane-wave PAW r²SCAN, at a cutoff of 480 eV, with no spin–orbit coupling, zero-point energy, tunnelling or entropy. The periodic cell has 168 sites and one defect, 8.6 Å from its images. Its size is fixed, as are the atoms at its second boundary, 13.1 Å away. The perfect crystal's cell has 128 sites, and meshes that are about as dense. A learned potential proposed the defect's forms and the hops between them, some of several atoms at once, within about 4.5 Å of the boundary. An optimiser of ours then relaxed on r²SCAN's forces the forms that might be lowest, and the forms and saddles of the lowest routes, aiming at 0.03 eV/Å, on 5 k-points and with a Gaussian smearing of 0.25 eV. Those runs had no spin. It passed by those of the host's hops that the potential, corrected by the case's DFT results, put about 0.3 eV or more under their route's top. For some lesser hop it found only a path that stays under the route's top, and no saddle. Hops in which atoms pass from site to site in a ring round the cell, or that take an antisite about half its width from the rest of the defect, were left out. Each relaxed hop was traced from end to end, in steps that move no atom by more than about 1 Å, so a short one may have no points but its ends and its top. No frequencies were calculated. Each energy is a single point on 28 k-points, with a search for lower electronic states, extrapolated from a smearing of 0.15 eV. There the program solves a few k-points and interpolates to the rest, and the search's trials take a coarser mesh. The other methods are such single points on r²SCAN's deciding structures, on 28 k-points, scaled to their own volume of NiAl: PBEsol (360 eV, lengths × 0.9993) and RPBE (360 eV, lengths × 1.0186). Lengths, charges and moments are r²SCAN's. A route is a chain of hops that carries Zr on without end, at least partly along the named direction, and its migration barrier is its highest point over that defect's lowest form. A guest and its vacancy or extra atom travel together, within about half the cell's width, so routes on which they part are left out. Of the host's atoms only Ni was sent from site to site, so forms and routes with antisites weren't sought, though any that turned up count. They could raise or lower the barrier. Each migration barrier counts from the lowest state in its own cell, so where the boundary binds the mover it can have a higher one than the crystal and still carry more.", "known_errors": "In random cases without a gap, a second search, twice as hard and on another potential, changed the easiest direction's value by 0.03 eV on average (2% of the mean value), and by over 0.1 eV in 4 of 32, and the other direction's by 0.02 eV on average (1% of the mean value), and by over 0.1 eV in 3 of 32. In tests, mostly of metals' grain boundaries, a new search in a cell of about twice the area changed the easiest direction's value by 0.15 eV on average (8% of the mean value), and by over 0.1 eV in 7 of 12, and the other direction's by 0.13 eV on average (6% of the mean value), and by over 0.1 eV in 3 of 11. One ordered boundary or interface at 0 K isn't a real one, which is more disordered and has many routes. ", "lab_check": "Too few measurements could be compared to pass or fail our migration barriers in conducting compounds. The mean error of r²SCAN was 1.56 eV for 3 loosely measured activation energies of guests in films of TiN (205% of their size, with all of ours too high). Such measurements disagree widely, and a film may have open gaps between its grains.", "clean_boundary": {"method": "r²SCAN", "crystal": "CsCl type", "sigma": 5, "disorientation_deg": 36.87, "energy_J_m2": 1.22, "excess_volume_A": 0.39, "work_of_separation_J_m2": 3.52, "roomiest_hole_radius_A": 2.18, "roomiest_hole_radius_in_the_bulk_A": 1.6, "repeat_in_coincidence_cells": 1, "found_by": "A search of 664 trials on interatomic potentials, ranked by the learned PET-MAD, varied the grains' slide, the boundary's number of atoms and its repeat, at the crystal's composition. r²SCAN relaxed the lowest candidates, and this is the lowest of those that ended soundly, or the simplest that ties with it."}, "doubts": ["At the boundary a lone Ni vacancy's lowest route passes through antisites in r²SCAN. Those weren't sought systematically beside the guest, so the guest's barrier may be too high, and its values don't compare with that vacancy's.", "Some of these results are doubtful; see the notes after them."], "at_the_boundary": [{"defect": "Zr in place of Ni, with one Ni vacancy", "searched": {"PET-MAD": {"starts": 91, "forms": 106, "paths": 132}, "r²SCAN": {"forms": 22, "paths": 15, "further_tops_looked_at": 1}}, "forms": [{"form": "A", "Zr": {"height_A": 0.0, "neighbours_A": {"Ni": [2.65, 3.09, 3.1, 3.11, 3.11], "Al": [2.81, 2.81, 2.91, 2.91, 2.91, 2.91, 3.31, 3.32, 3.32, 3.33]}, "next_atom_beyond_those_A": 3.48, "Voronoi_volume_A3": 18.1, "from_the_nearest_Ni_site_A": 1.21}, "emptiest_Ni_site_before_it_was_emptied": {"height_A": 1.18, "neighbours_A": {"Ni": [2.36, 2.74, 2.75, 2.86, 2.86], "Al": [2.41, 2.41, 2.44, 2.44, 2.59, 2.59]}, "next_atom_beyond_those_A": 3.1, "Voronoi_volume_A3": 12.6}, "nearest_atom_to_that_site_now_A": 1.21, "Zr_to_that_A": 1.21, "over_the_lowest_form_eV": {"r²SCAN": 0.0}}, {"form": "B", "Zr": {"height_A": 0.68, "neighbours_A": {"Ni": [2.31, 2.68, 2.74, 3.07], "Al": [2.71, 2.78, 2.85, 2.89, 2.94, 2.95]}, "next_atom_beyond_those_A": 3.12, "Voronoi_volume_A3": 16.2, "from_the_nearest_Ni_site_A": 0.63}, "emptiest_Ni_site_before_it_was_emptied": {"height_A": 1.18, "neighbours_A": {"Ni": [2.36, 2.74, 2.75, 2.86, 2.86], "Al": [2.41, 2.41, 2.44, 2.44, 2.59, 2.59]}, "next_atom_beyond_those_A": 3.1, "Voronoi_volume_A3": 12.6}, "nearest_atom_to_that_site_now_A": 2.31, "Zr_to_that_A": 3.06, "over_the_lowest_form_eV": {"r²SCAN": 1.82}}, {"form": "C", "Zr": {"height_A": 1.38, "neighbours_A": {"Al": [2.64, 2.64, 2.69, 2.69, 2.82, 2.82, 2.95, 2.95, 3.24, 3.24], "Ni": [2.66, 2.93, 2.93]}, "next_atom_beyond_those_A": 3.33, "Voronoi_volume_A3": 15.7, "from_the_nearest_Ni_site_A": 0.65}, "emptiest_Ni_site_before_it_was_emptied": {"height_A": 2.97, "neighbours_A": {"Al": [2.41, 2.41, 2.44, 2.44, 2.5, 2.5, 2.53, 2.53], "Ni": [2.76, 2.86, 2.86, 2.87, 2.96, 3.06]}, "next_atom_beyond_those_A": 3.98, "Voronoi_volume_A3": 11.7}, "nearest_atom_to_that_site_now_A": 2.28, "Zr_to_that_A": 3.08, "over_the_lowest_form_eV": {"r²SCAN": 2.76}}, {"form": "D", "Zr": {"height_A": 2.61, "neighbours_A": {"Ni": [2.47, 2.88, 2.95, 2.95, 3.1], "Al": [2.73, 2.73, 2.78, 2.78, 2.87, 2.87, 3.13, 3.13]}, "next_atom_beyond_those_A": 3.42, "Voronoi_volume_A3": 16.1, "from_the_nearest_Ni_site_A": 0.95}, "emptiest_Ni_site_before_it_was_emptied": {"height_A": 2.01, "neighbours_A": {"Al": [2.45, 2.45, 2.46, 2.46, 2.52, 2.52, 2.6, 2.6], "Ni": [2.75, 2.85, 2.86, 2.86, 2.96]}, "next_atom_beyond_those_A": 3.97, "Voronoi_volume_A3": 12.3}, "nearest_atom_to_that_site_now_A": 2.28, "Zr_to_that_A": 3.73, "host_atoms_well_off_their_sites": 2, "over_the_lowest_form_eV": {"r²SCAN": 2.86}}], "main_hops": [{"hop": 1, "between_forms": ["B", "B"], "atoms_that_move_A": [["Zr", 3.12]], "Zr_at_the_top": {"height_A": 0.79, "neighbours_A": {"Ni": [2.52, 2.52], "Al": [2.56, 2.63, 2.66]}, "next_atom_beyond_those_A": 3.07, "Voronoi_volume_A3": 17.7}, "top_over_its_two_ends_eV": {"r²SCAN": [0.66, 0.66]}, "top_over_the_lowest_form_eV": {"r²SCAN": 2.48}}, {"hop": 2, "between_forms": ["C", "D"], "atoms_that_move_A": [["Zr", 3.72], ["Al", 1.25], ["Al", 1.25]], "Zr_at_the_top": {"height_A": 2.46, "neighbours_A": {"Al": [2.52, 2.52, 2.53, 2.53]}, "next_atom_beyond_those_A": 3.16, "Voronoi_volume_A3": 18.2}, "top_over_its_two_ends_eV": {"r²SCAN": [2.45, 2.34]}, "top_over_the_lowest_form_eV": {"r²SCAN": 5.2}}], "lowest_route_along_[001]": {"hops_in_a_repeat": 5, "repeat_A": {"[001]": 2.86, "[1-30]": 0.0}, "highest_hop": 1, "migration_barrier_eV": {"r²SCAN": 2.48, "PBEsol": 2.36, "RPBE": 2.14}}, "lowest_route_along_[1-30]": {"highest_hop": 2, "migration_barrier_eV": {"r²SCAN": 5.2, "PBEsol": 5.06, "RPBE": 4.63}}}], "structures": {"of": "Zr in place of Ni, with one Ni vacancy, at the boundary, relaxed in r²SCAN", "cell_A": [[8.5913, 0.0, 0.0], [0.0, 9.056, 0.0], [0.0, 0.0, 26.1439]], "boundary_at_z_A": 13.07, "symbols": "Al Al Al Al Al Al Al Al Al Al Al Al Al Al Al Ni Ni Ni Ni Ni Ni Ni Ni Ni Al Al Al Al Al Al Al Al Al Al Al Al Al Al Al Al Al Al Al Al Al Al Al Al Al Al Al Al Al Al Al Al Al Al Al Al Al Al Al Al Al Al Al Al Al Al Al Al Al Al Al Al Al Al Al Al Al Al Al Al Al Al Al Al Al Al Al Al Al Ni Ni Ni Ni Ni Ni Ni Ni Ni Ni Ni Ni Ni Ni Ni Ni Ni Ni Ni Ni Ni Ni Ni Ni Ni Ni Ni Ni Ni Ni Ni Ni Ni Ni Ni Ni Ni Ni Ni Ni Ni Ni Ni Ni Ni Ni Ni Ni Ni Ni Ni Ni Ni Ni Ni Ni Ni Ni Ni Ni Ni Ni Ni Ni Ni Ni Ni Ni Ni Ni Ni Ni Ni Zr", "lowest_form_A": [[1.43, 5.4, 0.0], [1.43, 2.71, 1.27], [1.43, 0.0, 1.85], [1.43, 0.0, 24.29], [1.43, 2.71, 24.87], [4.3, 5.4, 0.0], [4.3, 2.71, 1.27], [4.3, 0.0, 1.85], [4.3, 0.0, 24.29], [4.3, 2.71, 24.87], [7.16, 5.4, 0.0], [7.16, 2.71, 1.27], [7.16, 0.0, 1.85], [7.16, 0.0, 24.29], [7.16, 2.71, 24.87], [0.0, 1.01, 0.0], [0.0, 7.2, 1.18], [0.0, 7.2, 24.96], [2.86, 1.01, 0.0], [2.86, 7.2, 1.18], [2.86, 7.2, 24.96], [5.73, 1.01, 0.0], [5.73, 7.2, 1.18], [5.73, 7.2, 24.96], [1.43, 6.34, 2.92], [1.43, 3.62, 3.85], [1.44, 0.89, 4.73], [1.44, 7.26, 5.58], [1.43, 4.51, 6.56], [1.43, 1.78, 7.48], [1.43, 8.16, 8.31], [1.43, 5.42, 9.22], [1.4, 2.68, 10.26], [1.45, 9.02, 11.13], [1.46, 6.38, 11.79], [1.59, 3.91, 13.07], [1.46, 6.38, 14.35], [1.45, 9.03, 15.01], [1.4, 2.68, 15.88], [1.43, 5.42, 16.92], [1.43, 8.16, 17.83], [1.43, 1.78, 18.67], [1.43, 4.51, 19.59], [1.44, 7.26, 20.56], [1.44, 0.9, 21.42], [1.43, 3.62, 22.29], [1.43, 6.34, 23.23], [4.3, 6.34, 2.92], [4.3, 3.62, 3.86], [4.3, 0.89, 4.73], [4.3, 7.26, 5.59], [4.3, 4.51, 6.56], [4.3, 1.79, 7.48], [4.3, 8.17, 8.31], [4.3, 5.43, 9.2], [4.3, 2.71, 10.17], [4.3, 9.06, 11.18], [4.3, 6.39, 11.8], [4.3, 3.66, 13.07], [4.3, 6.39, 14.35], [4.3, 9.07, 14.96], [4.3, 2.71, 15.98], [4.3, 5.44, 16.95], [4.3, 8.17, 17.83], [4.3, 1.79, 18.67], [4.3, 4.51, 19.59], [4.3, 7.26, 20.56], [4.3, 0.9, 21.41], [4.3, 3.62, 22.29], [4.3, 6.34, 23.22], [7.16, 6.34, 2.92], [7.16, 3.62, 3.85], [7.16, 0.89, 4.73], [7.16, 7.26, 5.58], [7.17, 4.51, 6.56], [7.17, 1.78, 7.48], [7.17, 8.16, 8.31], [7.17, 5.42, 9.22], [7.2, 2.68, 10.26], [7.15, 9.02, 11.14], [7.14, 6.38, 11.79], [7.01, 3.91, 13.07], [7.14, 6.38, 14.36], [7.15, 9.03, 15.01], [7.2, 2.68, 15.88], [7.17, 5.42, 16.92], [7.17, 8.16, 17.83], [7.17, 1.78, 18.66], [7.17, 4.51, 19.59], [7.16, 7.26, 20.56], [7.16, 0.9, 21.42], [7.16, 3.62, 22.29], [7.16, 6.34, 23.23], [0.0, 4.57, 2.01], [0.0, 1.77, 2.96], [0.0, 8.17, 3.74], [0.0, 5.43, 4.74], [0.0, 2.69, 5.68], [0.0, -0.01, 6.5], [0.0, 6.34, 7.39], [0.0, 3.57, 8.41], [0.0, 0.88, 9.32], [0.01, 7.26, 10.07], [0.0, 4.47, 11.11], [0.01, 8.0, 13.07], [0.01, 4.48, 15.04], [0.01, 7.26, 16.07], [0.0, 0.89, 16.83], [0.0, 3.57, 17.74], [0.0, 6.35, 18.76], [0.0, -0.0, 19.65], [0.0, 2.69, 20.47], [0.0, 5.43, 21.4], [0.0, 8.18, 22.4], [0.0, 1.77, 23.18], [0.0, 4.57, 24.14], [2.86, 4.57, 2.01], [2.87, 1.77, 2.96], [2.87, 8.17, 3.74], [2.87, 5.43, 4.74], [2.86, 2.7, 5.68], [2.86, 0.0, 6.52], [2.86, 6.35, 7.39], [2.85, 3.59, 8.38], [2.86, 0.9, 9.32], [2.88, 7.28, 10.07], [2.89, 4.51, 11.03], [2.87, 1.85, 11.91], [2.84, 8.16, 13.07], [2.87, 1.85, 14.24], [2.89, 4.51, 15.12], [2.88, 7.29, 16.08], [2.86, 0.9, 16.83], [2.85, 3.59, 17.76], [2.86, 6.35, 18.76], [2.86, 0.0, 19.63], [2.86, 2.7, 20.46], [2.86, 5.43, 21.4], [2.87, 8.17, 22.41], [2.87, 1.77, 23.18], [2.86, 4.57, 24.14], [5.73, 4.57, 2.01], [5.73, 1.77, 2.96], [5.73, 8.17, 3.74], [5.73, 5.43, 4.74], [5.73, 2.7, 5.68], [5.73, 0.0, 6.52], [5.74, 6.35, 7.39], [5.75, 3.59, 8.38], [5.74, 0.9, 9.32], [5.72, 7.28, 10.07], [5.71, 4.51, 11.03], [5.73, 1.85, 11.91], [5.76, 8.15, 13.07], [5.73, 1.85, 14.24], [5.71, 4.51, 15.12], [5.72, 7.29, 16.08], [5.74, 0.9, 16.83], [5.75, 3.59, 17.76], [5.74, 6.35, 18.76], [5.73, 0.0, 19.63], [5.73, 2.7, 20.46], [5.73, 5.43, 21.4], [5.73, 8.17, 22.41], [5.73, 1.77, 23.18], [5.73, 4.57, 24.13], [0.01, 1.59, 13.07]], "top_of_the_easiest_route_A": [[1.43, 5.4, 0.0], [1.43, 2.71, 1.27], [1.43, 0.0, 1.85], [1.43, 0.0, 24.29], [1.43, 2.71, 24.87], [4.3, 5.4, 0.0], [4.3, 2.71, 1.27], [4.3, 0.0, 1.85], [4.3, 0.0, 24.29], [4.3, 2.71, 24.87], [7.16, 5.4, 0.0], [7.16, 2.71, 1.27], [7.16, 0.0, 1.85], [7.16, 0.0, 24.29], [7.16, 2.71, 24.87], [0.0, 1.01, 0.0], [0.0, 7.2, 1.18], [0.0, 7.2, 24.96], [2.86, 1.01, 0.0], [2.86, 7.2, 1.18], [2.86, 7.2, 24.96], [5.73, 1.01, 0.0], [5.73, 7.2, 1.18], [5.73, 7.2, 24.96], [1.43, 6.31, 2.9], [1.43, 3.58, 3.84], [1.43, 0.84, 4.71], [1.43, 7.19, 5.57], [1.43, 4.44, 6.5], [1.43, 1.7, 7.39], [1.44, 8.02, 8.24], [1.43, 5.31, 9.14], [1.44, 2.72, 9.83], [1.44, 8.59, 10.88], [1.44, 6.22, 11.8], [1.44, 4.08, 13.35], [1.44, 6.48, 14.39], [1.44, 9.16, 14.91], [1.44, 2.81, 16.05], [1.44, 5.54, 16.96], [1.44, 8.24, 17.81], [1.43, 1.85, 18.67], [1.43, 4.59, 19.62], [1.43, 7.32, 20.56], [1.43, 0.93, 21.41], [1.43, 3.65, 22.3], [1.43, 6.36, 23.24], [4.29, 6.32, 2.9], [4.3, 3.58, 3.83], [4.3, 0.83, 4.71], [4.3, 7.2, 5.56], [4.34, 4.44, 6.49], [4.3, 1.67, 7.47], [4.31, 8.09, 8.31], [4.35, 5.27, 9.21], [4.22, 2.57, 10.23], [4.24, 8.95, 11.16], [4.3, 6.23, 11.78], [4.28, 3.67, 13.09], [4.28, 6.43, 14.33], [4.29, 9.16, 14.82], [4.34, 2.82, 16.06], [4.32, 5.55, 16.96], [4.31, 8.23, 17.82], [4.31, 1.85, 18.67], [4.29, 4.6, 19.64], [4.3, 7.32, 20.57], [4.3, 0.93, 21.41], [4.29, 3.65, 22.3], [4.29, 6.36, 23.24], [7.16, 6.32, 2.9], [7.15, 3.58, 3.83], [7.16, 0.83, 4.71], [7.16, 7.2, 5.56], [7.12, 4.44, 6.49], [7.16, 1.67, 7.47], [7.15, 8.09, 8.31], [7.12, 5.27, 9.2], [7.24, 2.56, 10.23], [7.22, 8.95, 11.16], [7.16, 6.23, 11.78], [7.18, 3.67, 13.09], [7.18, 6.43, 14.33], [7.17, 9.16, 14.82], [7.12, 2.82, 16.06], [7.14, 5.55, 16.96], [7.15, 8.23, 17.82], [7.15, 1.85, 18.67], [7.17, 4.6, 19.64], [7.16, 7.32, 20.57], [7.16, 0.93, 21.41], [7.16, 3.65, 22.3], [7.16, 6.36, 23.24], [0.0, 4.56, 2.0], [-0.0, 1.75, 2.96], [0.0, 8.14, 3.73], [-0.01, 5.39, 4.71], [-0.02, 2.64, 5.64], [-0.0, -0.09, 6.49], [-0.04, 6.24, 7.35], [-0.08, 3.54, 8.24], [0.06, 0.78, 9.31], [-0.07, 7.03, 9.99], [0.08, 4.34, 11.07], [0.06, 8.04, 13.0], [-0.01, 2.04, 14.31], [-0.05, 4.6, 15.21], [-0.02, 7.4, 16.04], [-0.02, 0.95, 16.82], [-0.01, 3.7, 17.83], [0.0, 6.44, 18.77], [0.0, 0.06, 19.61], [0.0, 2.75, 20.47], [0.01, 5.48, 21.43], [0.0, 8.2, 22.41], [0.0, 1.79, 23.18], [0.0, 4.58, 24.14], [2.86, 4.56, 2.0], [2.86, 1.75, 2.96], [2.86, 8.14, 3.73], [2.88, 5.39, 4.71], [2.89, 2.64, 5.64], [2.87, -0.09, 6.49], [2.91, 6.24, 7.35], [2.95, 3.54, 8.24], [2.81, 0.78, 9.31], [2.94, 7.02, 9.99], [2.79, 4.35, 11.07], [2.81, 8.04, 13.0], [2.88, 2.04, 14.31], [2.92, 4.6, 15.21], [2.89, 7.41, 16.04], [2.89, 0.95, 16.82], [2.88, 3.7, 17.83], [2.87, 6.44, 18.77], [2.87, 0.06, 19.61], [2.87, 2.75, 20.47], [2.86, 5.48, 21.43], [2.86, 8.2, 22.41], [2.86, 1.79, 23.18], [2.86, 4.58, 24.14], [5.73, 4.56, 2.0], [5.73, 1.74, 2.96], [5.73, 8.14, 3.72], [5.73, 5.4, 4.7], [5.73, 2.6, 5.66], [5.73, -0.08, 6.48], [5.73, 6.29, 7.36], [5.73, 3.45, 8.38], [5.73, 0.81, 9.38], [5.73, 7.18, 10.08], [5.73, 4.28, 11.1], [5.73, 1.7, 11.94], [5.73, 8.04, 12.98], [5.73, 2.01, 14.29], [5.73, 4.61, 15.11], [5.73, 7.4, 15.98], [5.73, 0.93, 16.78], [5.73, 3.72, 17.86], [5.73, 6.43, 18.79], [5.73, 0.05, 19.62], [5.73, 2.75, 20.48], [5.73, 5.48, 21.44], [5.73, 8.2, 22.42], [5.73, 1.79, 23.18], [5.73, 4.58, 24.14], [1.44, 1.68, 12.28]]}, "notes_on_the_results": {"doubts": ["For Zr in place of Ni, with one Ni vacancy, at the boundary: its route along [1-30] passes a form with an atom on another element's site, and such routes weren't sought systematically."]}, "run_times": ["search for forms and paths on the learned potential PET-MAD (167 atoms): 2,215 s on 16 vCPUs (Intel Xeon).", "force constants on the learned potential PET-MAD, from which DFT's optimiser starts, 9 runs (167 atoms): 40 to 265 s each on 8 vCPUs (AMD EPYC, Intel Xeon).", "r²SCAN relaxations of forms, paths and saddles in the DFT code, 9 runs (167 atoms): 34 to 190 s each on one H100.", "search for forms and paths on the learned potential PET-MAD, 9 runs (127 to 167 atoms): 3 to 587 s each on 8 vCPUs (AMD EPYC, Intel Xeon).", "r²SCAN single point, with a search for lower electronic states, in the DFT code, 11 runs (127 to 167 atoms): 34 to 51 s each on one H100.", "PBEsol stresses of the perfect crystal, for its lattice, in the DFT code (2 atoms): 5 s on 16 vCPUs (AMD EPYC).", "PBEsol single point, with a search for lower electronic states, in the DFT code, 5 runs (127 to 167 atoms): 18 to 25 s each on one H100.", "RPBE stresses of the perfect crystal, for its lattice, in the DFT code (2 atoms): 7 s on 16 vCPUs (AMD EPYC).", "RPBE single point, with a search for lower electronic states, in the DFT code, 6 runs (127 to 167 atoms): 18 to 37 s each on one H100.", "r²SCAN single point, with a search for lower electronic states, in the DFT code, 2 runs (128 to 168 atoms): 32 to 44 s each on one H200.", "PBEsol single point, with a search for lower electronic states, in the DFT code, 2 runs (128 to 168 atoms): 24 to 25 s each on one H200.", "RPBE single point, with a search for lower electronic states, in the DFT code (168 atoms): 22 s on one H200.", "r²SCAN relaxations of forms, paths and saddles in the DFT code, 5 runs (127 atoms): 204 to 569 s each on 8 vCPUs (AMD EPYC 9755)."]}